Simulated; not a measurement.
{"material": "amorphous La₀.₉Ga₀.₁O₁.₅ on SiGe", "family": "amorphous insulators on silicon, germanium and other cubic channels", "design": {"channel": "SiGe", "host": "La", "guest": "Ga", "share": 0.1, "nitrogen": 0}, "what": "one periodic stack of amorphous La₀.₉Ga₀.₁O₁.₅ and SiGe(001), with two interfaces", "formula": "Ga4La38Ge44O79Si44", "method": "A stack is periodic, with two abrupt interfaces on SiGe(001), and has no native oxide, interlayer, hydrogen or fixed charge. The insulator has just enough extra anions to take the electrons of the faces' cut bonds. The channel is an unstrained, ordered cell of eight atoms, and not a random alloy. The insulator was melted and quenched between the faces by the learned potential PET-MAD, with every mass set to 25 u, under restraints that keep the channel whole, its back bonds free of anions, the anions apart and the film unpolarised. Then r²SCAN relaxed it for up to about eight steps at one k-point, with the channel's inner planes held, and lined up the two sides by the potentials at their atoms. The insulator's edges are medians over 6 cells of the glass alone, which PET-MAD quenched and r²SCAN relaxed. They are from PBE0 with 1/ε∞ of exact exchange, in one snapshot of PET-MAD's zero-point and 300 K vibrations. The channel's edges are HSE06's at r²SCAN's lattice, with the valence edge raised as spin–orbit coupling raises r²SCAN's. The code is our DFT code, but for the channel's lattice and spin–orbit shift and the glass's ε∞, which are VASP's.", "check_against_measurements": {"summary": "This method failed its check, against internal photoemission from one group on 12 channels and photoemission from seven groups on silicon. Between channels, a change in the insulator's conduction edge over the channel's valence edge was 0.68 eV off (root mean square), where 0.5 was allowed and predicting no change gives 0.70. A change of insulator was 0.69 eV off for electrons, against 0.64, and 0.87 for holes, against 0.92. Without silica, both were about twice as far off as predicting no change. Against internal photoemission, the conduction edges of insulators other than silica lay 0.5 eV too low on silicon, on average, and 0.5 eV too high on germanium. Barriers for holes were 0.7 eV too high on average, and Al₂O₃'s and HfO₂'s on silicon 0.9 to 2.3 eV too high. Nine of the alloy channels weren't compared, SiGe among them. The channel's gap, which the barrier for electrons subtracts, is unchecked, as are the density, the permittivity and the bonds.", "properties": {}}, "caveats": ["The potential feels no long-range field, and it sets where the ions near the interface end up, and so the interface's dipole. Melting eight pairs again in r²SCAN moved their mean barriers by up to 0.7 eV, and the standard errors leave that out.", "A stack has a gap if r²SCAN gives it over 0.3 eV at its one k-point. The others are averaged in, and the mean is unsound if they are the majority.", "By our own rule, a cell is partly crystallised if its cations' strongest Bragg peak is over half a perfect crystal's. Glassy ones have 0.15 to 0.4 of it, and some lie between.", "The hybrid's gaps of these glasses can miss those of real films by about 2 eV either way. Silica's is 9.9 eV against a measured 8.9 (Afanas'ev and Stesmans, 2000)."], "this_stack": {"electron_barrier_ev": 2.356, "hole_barrier_ev": 1.973, "r2scan_gap_at_one_k_point_ev": 1.133}, "mean_of_all_stacks": {"electron_barrier_ev": 2.172, "hole_barrier_ev": 2.157, "percent_with_a_gap": 90.0}, "partly_crystallised": false, "strongest_bragg_peak_of_the_cations": 0.29, "mean_atom_of_the_channel_faces": {"bonds_to_insulator_anions": 2.0, "bonds_to_insulator_cations": 0.0, "bonds_along_the_face": 0.0, "share_with_under_four_bonds": 0.0}, "largest_force_left_ev_angstrom": 0.261, "quench_ps": 14.4, "structure_from_learned_potential": {"lattice_angstrom": [[11.106, 0.0, 0.0], [0.0, 11.106, 0.0], [0.0, 0.0, 32.379]], "sites_fractional": [["Si", 0.0188, 0.0083, 0.4313], ["Ge", 0.2208, 0.2312, 0.4299], ["Si", 0.9881, 0.4693, 0.4337], ["Ge", 0.2615, 0.7765, 0.4284], ["Si", 0.4736, 0.9842, 0.4276], ["Ge", 0.7584, 0.2812, 0.4274], ["Si", 0.5206, 0.5116, 0.4303], ["Ge", 0.7373, 0.72, 0.4315], ["Si", 0.1112, 0.3681, 0.3858], ["Ge", 0.3746, 0.1268, 0.3856], ["Si", 0.1206, 0.8811, 0.3844], ["Ge", 0.3808, 0.6262, 0.3892], ["Si", 0.6198, 0.3834, 0.383], ["Ge", 0.8765, 0.1226, 0.3907], ["Si", 0.6175, 0.8693, 0.3901], ["Ge", 0.8905, 0.6196, 0.3894], ["Si", 0.9968, 0.2431, 0.3431], ["Ge", 0.2468, 0.0032, 0.342], ["Si", 0.0033, 0.7492, 0.3439], ["Ge", 0.2457, 0.4995, 0.346], ["Si", 0.5022, 0.2502, 0.3431], ["Ge", 0.7442, 0.9981, 0.3467], ["Si", 0.5026, 0.7485, 0.344], ["Ge", 0.7529, 0.5061, 0.3431], ["Si", 0.1223, 0.125, 0.3001], ["Ge", 0.3778, 0.375, 0.3001], ["Si", 0.1223, 0.625, 0.3001], ["Ge", 0.3778, 0.875, 0.3001], ["Si", 0.6223, 0.125, 0.3001], ["Ge", 0.8778, 0.375, 0.3001], ["Si", 0.6223, 0.625, 0.3001], ["Ge", 0.8778, 0.875, 0.3001], ["Si", 0.0027, 0.0, 0.2573], ["Ge", 0.2472, 0.25, 0.2573], ["Si", 0.0027, 0.5, 0.2573], ["Ge", 0.2472, 0.75, 0.2573], ["Si", 0.5027, 0.0, 0.2573], ["Ge", 0.7472, 0.25, 0.2573], ["Si", 0.5027, 0.5, 0.2573], ["Ge", 0.7472, 0.75, 0.2573], ["Si", 0.1223, 0.375, 0.2144], ["Ge", 0.3778, 0.125, 0.2144], ["Si", 0.1223, 0.875, 0.2144], ["Ge", 0.3778, 0.625, 0.2144], ["Si", 0.6223, 0.375, 0.2144], ["Ge", 0.8778, 0.125, 0.2144], ["Si", 0.6223, 0.875, 0.2144], ["Ge", 0.8778, 0.625, 0.2144], ["Si", 0.0027, 0.25, 0.1715], ["Ge", 0.2472, 0.0, 0.1715], ["Si", 0.0027, 0.75, 0.1715], ["Ge", 0.2472, 0.5, 0.1715], ["Si", 0.5027, 0.25, 0.1715], ["Ge", 0.7472, 0.0, 0.1715], ["Si", 0.5027, 0.75, 0.1715], ["Ge", 0.7472, 0.5, 0.1715], ["Si", 0.1223, 0.125, 0.1286], ["Ge", 0.3778, 0.375, 0.1286], ["Si", 0.1223, 0.625, 0.1286], ["Ge", 0.3778, 0.875, 0.1286], ["Si", 0.6223, 0.125, 0.1286], ["Ge", 0.8778, 0.375, 0.1286], ["Si", 0.6223, 0.625, 0.1286], ["Ge", 0.8778, 0.875, 0.1286], ["Si", 0.0082, 0.9967, 0.0843], ["Ge", 0.2489, 0.251, 0.0837], ["Si", 0.0057, 0.4982, 0.0853], ["Ge", 0.2509, 0.7509, 0.0848], ["Si", 0.4986, 0.0062, 0.0854], ["Ge", 0.7581, 0.2452, 0.0858], ["Si", 0.508, 0.4961, 0.0867], ["Ge", 0.7523, 0.7505, 0.0868], ["Si", 0.1229, 0.3761, 0.0397], ["Ge", 0.3925, 0.1428, 0.0389], ["Si", 0.1341, 0.8808, 0.0396], ["Ge", 0.3947, 0.6303, 0.0449], ["Si", 0.6435, 0.3829, 0.0457], ["Ge", 0.8975, 0.1307, 0.0403], ["Si", 0.6289, 0.8835, 0.0471], ["Ge", 0.8965, 0.6391, 0.0446], ["Si", 0.0331, 0.23, 0.9925], ["Ge", 0.2509, 0.0246, 0.9964], ["Si", 0.035, 0.7354, 0.9982], ["Ge", 0.2513, 0.5185, 0.0027], ["Si", 0.5485, 0.2581, 0.9992], ["Ge", 0.739, 0.0236, 0.0044], ["Si", 0.5433, 0.7361, 0.0053], ["Ge", 0.7609, 0.5235, 0.0034], ["O", 0.2897, 0.4726, 0.9518], ["La", 0.846, 0.8556, 0.9016], ["O", 0.6735, 0.3676, 0.5704], ["O", 0.4304, 0.6328, 0.8025], ["O", 0.8646, 0.2097, 0.5283], ["O", 0.8822, 0.1933, 0.6154], ["La", 0.0035, 0.994, 0.5982], ["O", 0.7482, 0.9594, 0.9552], ["O", 0.183, 0.3366, 0.884], ["O", 0.6121, 0.9451, 0.7934], ["O", 0.3709, 0.8925, 0.4475], ["O", 0.8927, 0.7646, 0.8396], ["La", 0.4577, 0.8256, 0.8328], ["La", 0.9017, 0.2285, 0.7813], ["La", 0.9875, 0.5761, 0.6084], ["O", 0.5764, 0.8182, 0.7023], ["O", 0.9748, 0.2715, 0.9492], ["O", 0.6388, 0.6308, 0.9885], ["Ga", 0.8206, 0.2917, 0.5765], ["La", 0.677, 0.8147, 0.6397], ["O", 0.4803, 0.284, 0.7892], ["La", 0.1745, 0.172, 0.6874], ["O", 0.4511, 0.6402, 0.6302], ["La", 0.9981, 0.8372, 0.6957], ["O", 0.7192, 0.335, 0.8283], ["O", 0.1376, 0.6324, 0.9849], ["La", 0.2727, 0.5586, 0.5087], ["La", 0.4345, 0.6741, 0.7297], ["Ga", 0.8601, 0.8699, 0.5066], ["O", 0.3963, 0.7367, 0.5384], ["La", 0.291, 0.4227, 0.6216], ["O", 0.677, 0.2571, 0.4746], ["La", 0.8013, 0.8275, 0.7841], ["O", 0.564, 0.1141, 0.6755], ["O", 0.1545, 0.9641, 0.6692], ["O", 0.377, 0.0656, 0.5362], ["O", 0.3052, 0.9838, 0.9469], ["O", 0.534, 0.928, 0.6023], ["O", 0.9548, 0.6704, 0.7367], ["La", 0.73, 0.5123, 0.5188], ["O", 0.4309, 0.4317, 0.8729], ["O", 0.9778, 0.9269, 0.7617], ["O", 0.4829, 0.7821, 0.9633], ["O", 0.7902, 0.6245, 0.6513], ["Ga", 0.4735, 0.6338, 0.573], ["O", 0.9805, 0.1853, 0.7146], ["O", 0.1606, 0.4863, 0.7931], ["O", 0.2039, 0.7413, 0.4772], ["O", 0.8296, 0.4822, 0.9569], ["O", 0.2938, 0.1068, 0.7463], ["La", 0.9473, 0.563, 0.82], ["La", 0.7968, 0.1529, 0.6809], ["O", 0.925, 0.4246, 0.762], ["La", 0.2663, 0.806, 0.6352], ["O", 0.0737, 0.7388, 0.6359], ["O", 0.6418, 0.633, 0.5665], ["La", 0.2735, 0.5502, 0.8483], ["La", 0.0301, 0.1584, 0.8808], ["La", 0.6283, 0.1464, 0.8256], ["O", 0.4794, 0.3493, 0.6459], ["O", 0.6266, 0.8751, 0.8813], ["La", 0.7891, 0.5332, 0.7211], ["La", 0.2056, 0.9607, 0.5164], ["O", 0.8663, 0.393, 0.4492], ["La", 0.5892, 0.4871, 0.814], ["O", 0.1199, 0.1077, 0.4477], ["La", 0.6286, 0.4804, 0.6288], ["O", 0.1029, 0.6286, 0.8801], ["La", 0.1212, 0.5223, 0.7223], ["La", 0.0627, 0.3027, 0.526], ["O", 0.1034, 0.1572, 0.8107], ["La", 0.5318, 0.306, 0.7162], ["La", 0.27, 0.2848, 0.7879], ["O", 0.8393, 0.9363, 0.6597], ["O", 0.7117, 0.1653, 0.7516], ["La", 0.0554, 0.4769, 0.9267], ["O", 0.9067, 0.8519, 0.5594], ["O", 0.2471, 0.6814, 0.7011], ["O", 0.7937, 0.7296, 0.4836], ["O", 0.5227, 0.3387, 0.9586], ["O", 0.069, 0.49, 0.474], ["O", 0.4592, 0.4508, 0.4701], ["O", 0.3744, 0.8604, 0.764], ["La", 0.501, 0.5784, 0.9249], ["O", 0.159, 0.4728, 0.5623], ["O", 0.7472, 0.6211, 0.7875], ["La", 0.5348, 0.9752, 0.9309], ["O", 0.3713, 0.7038, 0.8878], ["O", 0.2683, 0.3538, 0.7203], ["O", 0.1847, 0.8952, 0.58], ["O", 0.9803, 0.9336, 0.4719], ["O", 0.2638, 0.9052, 0.8459], ["O", 0.0943, 0.464, 0.6527], ["La", 0.5058, 0.9942, 0.7343], ["La", 0.4619, 0.2379, 0.5022], ["O", 0.6284, 0.1391, 0.9851], ["O", 0.2782, 0.2155, 0.6253], ["O", 0.6, 0.138, 0.5479], ["O", 0.7214, 0.3582, 0.6805], ["O", 0.8978, 0.4386, 0.5589], ["O", 0.8389, 0.1399, 0.8556], ["O", 0.0289, 0.9585, 0.8936], ["O", 0.6579, 0.5322, 0.8839], ["O", 0.4989, 0.1359, 0.8848], ["O", 0.5717, 0.5044, 0.7328], ["Ga", 0.7292, 0.1336, 0.5118], ["O", 0.632, 0.5978, 0.448], ["La", 0.7584, 0.3573, 0.9], ["La", 0.4762, 0.1408, 0.6119], ["La", 0.3598, 0.2782, 0.9124], ["O", 0.5226, 0.0606, 0.4659], ["O", 0.9818, 0.7772, 0.9547], ["O", 0.1457, 0.1421, 0.9786], ["La", 0.5292, 0.9201, 0.5312], ["La", 0.1859, 0.8274, 0.906], ["O", 0.2531, 0.2832, 0.4811], ["La", 0.1769, 0.9643, 0.7848], ["O", 0.933, 0.4213, 0.8729], ["O", 0.0912, 0.1088, 0.5466], ["O", 0.7317, 0.9726, 0.5014], ["O", 0.4127, 0.4806, 0.5602]]}, "structure_after_r2scan": {"lattice_angstrom": [[11.106, 0.0, 0.0], [0.0, 11.106, 0.0], [0.0, 0.0, 32.379]], "sites_fractional": [["Si", 0.0215, 0.0146, 0.4282], ["Ge", 0.2233, 0.2366, 0.4295], ["Si", 0.9819, 0.4697, 0.4306], ["Ge", 0.2584, 0.7759, 0.4286], ["Si", 0.468, 0.9851, 0.4285], ["Ge", 0.7561, 0.2786, 0.4252], ["Si", 0.5167, 0.5117, 0.4289], ["Ge", 0.7349, 0.7237, 0.4266], ["Si", 0.1103, 0.3679, 0.3848], ["Ge", 0.3725, 0.1275, 0.3857], ["Si", 0.1227, 0.8814, 0.3836], ["Ge", 0.3736, 0.6247, 0.3892], ["Si", 0.6173, 0.3816, 0.3824], ["Ge", 0.8745, 0.1241, 0.389], ["Si", 0.6147, 0.8739, 0.3898], ["Ge", 0.8869, 0.6211, 0.387], ["Si", 0.9966, 0.2433, 0.3421], ["Ge", 0.2474, 0.0033, 0.3413], ["Si", 0.0038, 0.7499, 0.3431], ["Ge", 0.244, 0.4978, 0.3449], ["Si", 0.5005, 0.2486, 0.3426], ["Ge", 0.7434, 0.9973, 0.3454], ["Si", 0.5006, 0.7474, 0.3442], ["Ge", 0.7506, 0.5039, 0.3421], ["Si", 0.1223, 0.125, 0.3001], ["Ge", 0.3778, 0.375, 0.3001], ["Si", 0.1223, 0.625, 0.3001], ["Ge", 0.3778, 0.875, 0.3001], ["Si", 0.6223, 0.125, 0.3001], ["Ge", 0.8778, 0.375, 0.3001], ["Si", 0.6223, 0.625, 0.3001], ["Ge", 0.8778, 0.875, 0.3001], ["Si", 0.0027, 0.0, 0.2573], ["Ge", 0.2472, 0.25, 0.2573], ["Si", 0.0027, 0.5, 0.2573], ["Ge", 0.2472, 0.75, 0.2573], ["Si", 0.5027, 0.0, 0.2573], ["Ge", 0.7472, 0.25, 0.2573], ["Si", 0.5027, 0.5, 0.2573], ["Ge", 0.7472, 0.75, 0.2573], ["Si", 0.1223, 0.375, 0.2144], ["Ge", 0.3778, 0.125, 0.2144], ["Si", 0.1223, 0.875, 0.2144], ["Ge", 0.3778, 0.625, 0.2144], ["Si", 0.6223, 0.375, 0.2144], ["Ge", 0.8778, 0.125, 0.2144], ["Si", 0.6223, 0.875, 0.2144], ["Ge", 0.8778, 0.625, 0.2144], ["Si", 0.0027, 0.25, 0.1715], ["Ge", 0.2472, 0.0, 0.1715], ["Si", 0.0027, 0.75, 0.1715], ["Ge", 0.2472, 0.5, 0.1715], ["Si", 0.5027, 0.25, 0.1715], ["Ge", 0.7472, 0.0, 0.1715], ["Si", 0.5027, 0.75, 0.1715], ["Ge", 0.7472, 0.5, 0.1715], ["Si", 0.1223, 0.125, 0.1286], ["Ge", 0.3778, 0.375, 0.1286], ["Si", 0.1223, 0.625, 0.1286], ["Ge", 0.3778, 0.875, 0.1286], ["Si", 0.6223, 0.125, 0.1286], ["Ge", 0.8778, 0.375, 0.1286], ["Si", 0.6223, 0.625, 0.1286], ["Ge", 0.8778, 0.875, 0.1286], ["Si", 0.0038, 0.9985, 0.0844], ["Ge", 0.2479, 0.2502, 0.0842], ["Si", 0.0005, 0.5015, 0.0857], ["Ge", 0.2479, 0.751, 0.0848], ["Si", 0.4981, 0.0055, 0.0856], ["Ge", 0.7559, 0.2454, 0.0858], ["Si", 0.5025, 0.4989, 0.0869], ["Ge", 0.749, 0.7526, 0.0868], ["Si", 0.1162, 0.3739, 0.0421], ["Ge", 0.3879, 0.1376, 0.0389], ["Si", 0.1259, 0.8779, 0.0402], ["Ge", 0.3847, 0.6267, 0.0434], ["Si", 0.6335, 0.3795, 0.0472], ["Ge", 0.8904, 0.1282, 0.039], ["Si", 0.6232, 0.8809, 0.0459], ["Ge", 0.8868, 0.6386, 0.0438], ["Si", 0.033, 0.2294, 0.994], ["Ge", 0.2443, 0.0176, 0.9976], ["Si", 0.0234, 0.7378, 0.9972], ["Ge", 0.2349, 0.5139, 0.0025], ["Si", 0.5385, 0.2567, 1.0], ["Ge", 0.7319, 0.0205, 0.0021], ["Si", 0.533, 0.7333, 0.0044], ["Ge", 0.745, 0.5201, 0.0056], ["O", 0.261, 0.4625, 0.9516], ["La", 0.8268, 0.8915, 0.8892], ["O", 0.6194, 0.361, 0.5556], ["O", 0.3991, 0.6085, 0.8014], ["O", 0.8439, 0.1788, 0.5263], ["O", 0.8223, 0.206, 0.6095], ["La", 0.9531, 0.0248, 0.5891], ["O", 0.7352, 0.959, 0.9526], ["O", 0.1749, 0.3079, 0.8692], ["O", 0.584, 0.9168, 0.7907], ["O", 0.3719, 0.8857, 0.4478], ["O", 0.857, 0.7479, 0.8382], ["La", 0.4278, 0.8039, 0.8294], ["La", 0.8636, 0.1862, 0.7717], ["La", 0.9407, 0.5483, 0.609], ["O", 0.5662, 0.7939, 0.7046], ["O", 0.9813, 0.2719, 0.9502], ["O", 0.6249, 0.6243, 0.9895], ["Ga", 0.7677, 0.2835, 0.5641], ["La", 0.6358, 0.7894, 0.6376], ["O", 0.4429, 0.2733, 0.7899], ["La", 0.1374, 0.1478, 0.6906], ["O", 0.4607, 0.6445, 0.6324], ["La", 0.9487, 0.8367, 0.6899], ["O", 0.6853, 0.3038, 0.8347], ["O", 0.1229, 0.6295, 0.987], ["La", 0.245, 0.5543, 0.5116], ["La", 0.4102, 0.6502, 0.7268], ["Ga", 0.8529, 0.867, 0.4985], ["O", 0.3388, 0.7455, 0.5469], ["La", 0.2387, 0.404, 0.6244], ["O", 0.6709, 0.2446, 0.4701], ["La", 0.7698, 0.7967, 0.7794], ["O", 0.5154, 0.0926, 0.6728], ["O", 0.14, 0.9257, 0.6838], ["O", 0.3597, 0.0622, 0.5386], ["O", 0.2891, 0.9733, 0.9477], ["O", 0.4976, 0.913, 0.6005], ["O", 0.9055, 0.6575, 0.7275], ["La", 0.6906, 0.5307, 0.5135], ["O", 0.4031, 0.427, 0.8756], ["O", 0.9432, 0.9069, 0.7584], ["O", 0.4746, 0.7783, 0.9621], ["O", 0.746, 0.5918, 0.6428], ["Ga", 0.4396, 0.6465, 0.5755], ["O", 0.9308, 0.1427, 0.7056], ["O", 0.1126, 0.4885, 0.7925], ["O", 0.1954, 0.7373, 0.4758], ["O", 0.8052, 0.4708, 0.9588], ["O", 0.2738, 0.0907, 0.747], ["La", 0.9057, 0.5328, 0.8206], ["La", 0.7418, 0.1368, 0.6718], ["O", 0.8855, 0.3928, 0.7588], ["La", 0.2235, 0.7887, 0.6359], ["O", 0.0368, 0.7129, 0.6357], ["O", 0.5987, 0.663, 0.5558], ["La", 0.2392, 0.5341, 0.8474], ["La", 0.0024, 0.171, 0.8732], ["La", 0.6008, 0.1112, 0.8289], ["O", 0.4305, 0.3282, 0.642], ["O", 0.5925, 0.9062, 0.8762], ["La", 0.7504, 0.5058, 0.7185], ["La", 0.1862, 0.9511, 0.5232], ["O", 0.8665, 0.3858, 0.4475], ["La", 0.5531, 0.4575, 0.8137], ["O", 0.1199, 0.1137, 0.4461], ["La", 0.582, 0.4534, 0.6228], ["O", 0.072, 0.6161, 0.8806], ["La", 0.0818, 0.5088, 0.7207], ["La", 0.0285, 0.3034, 0.5187], ["O", 0.0637, 0.142, 0.8025], ["La", 0.4856, 0.2844, 0.7156], ["La", 0.2328, 0.2691, 0.7893], ["O", 0.8009, 0.9329, 0.6478], ["O", 0.6647, 0.1415, 0.7465], ["La", 0.0095, 0.4874, 0.9298], ["O", 0.9061, 0.8679, 0.5501], ["O", 0.2371, 0.6211, 0.6901], ["O", 0.7961, 0.721, 0.4779], ["O", 0.5054, 0.3376, 0.9601], ["O", 0.0617, 0.4931, 0.4709], ["O", 0.4792, 0.4587, 0.4737], ["O", 0.3426, 0.8335, 0.76], ["La", 0.4695, 0.5713, 0.9253], ["O", 0.1213, 0.4557, 0.5608], ["O", 0.7176, 0.588, 0.7867], ["La", 0.5161, 0.9773, 0.9324], ["O", 0.341, 0.6934, 0.8875], ["O", 0.2181, 0.3329, 0.7198], ["O", 0.1489, 0.9217, 0.5888], ["O", 0.9769, 0.936, 0.4669], ["O", 0.239, 0.8904, 0.8409], ["O", 0.0418, 0.4334, 0.6529], ["La", 0.4802, 0.9723, 0.7328], ["La", 0.4635, 0.2441, 0.507], ["O", 0.6253, 0.1433, 0.9851], ["O", 0.2241, 0.1955, 0.6284], ["O", 0.5961, 0.115, 0.5455], ["O", 0.6677, 0.34, 0.6769], ["O", 0.8516, 0.4293, 0.5504], ["O", 0.8108, 0.0795, 0.8493], ["O", 0.0194, 0.9756, 0.8928], ["O", 0.6285, 0.5185, 0.8852], ["O", 0.4908, 0.1488, 0.891], ["O", 0.5355, 0.4791, 0.7336], ["Ga", 0.7105, 0.1089, 0.5034], ["O", 0.6271, 0.6055, 0.4411], ["La", 0.7095, 0.3453, 0.9036], ["La", 0.4157, 0.1137, 0.6115], ["La", 0.3328, 0.2712, 0.913], ["O", 0.5082, 0.0637, 0.4674], ["O", 0.9739, 0.7761, 0.953], ["O", 0.1491, 0.1449, 0.9833], ["La", 0.5119, 0.9119, 0.5311], ["La", 0.1615, 0.8249, 0.9032], ["O", 0.2572, 0.2967, 0.4789], ["La", 0.1498, 0.941, 0.7778], ["O", 0.904, 0.395, 0.877], ["O", 0.077, 0.1206, 0.5414], ["O", 0.7134, 0.9514, 0.49], ["O", 0.3771, 0.4919, 0.5662]]}, "definitions": "The barrier for holes is the channel's valence edge less the insulator's, and that for electrons is the insulator's conduction edge less the channel's. By our own rule, the glass's valence edge passes over one filled level for every 20 anions, which in oxides usually puts it 0.2 to 0.7 eV under the highest, and with nitrogen can put it further. Its conduction edge passes over up to as many empty levels that are spread over fewer than ten atoms.", "run_times": ["r²SCAN and HSE06 on the channel's crystal in our DFT code (8 atoms): 40 s on 16 vCPUs (AMD EPYC).", "melt, quench and vibrations of the glass with PET-MAD, 6 runs (95 atoms): 1,772 to 2,278 s each on 4 vCPUs (AMD EPYC, Intel Xeon).", "r²SCAN relaxation of the glass in our DFT code, 6 runs (95 atoms): 140 to 1,035 s each on 16 vCPUs (AMD EPYC).", "levels of the glass in our DFT code, once with HSE06 and twice with dielectric-dependent PBE0, 6 runs (95 atoms): 300 to 562 s each on 16 vCPUs (AMD EPYC, Intel Xeon).", "melt and quench of the insulator on the channel with PET-MAD, 10 runs (209 atoms): 500 to 1,359 s each on 16 vCPUs (AMD EPYC, Intel Xeon).", "r²SCAN relaxation of the stack in our DFT code, 10 runs (209 atoms): 167 to 677 s each on 16 vCPUs (AMD EPYC, Intel Xeon)."]}